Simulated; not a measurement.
{"formula": "VRuGe", "space_group": "P-3m1", "property": "optical response and colour of a metal", "method": {"name": "r²SCAN", "program": "dft", "known_error": "In our tests on 21 metals, its reflectance near 633 nm missed the measured one by 4 percentage points in the median, but by 19 to 28 in copper, TiN and AuAl₂, and in an earlier test by 38 in VN."}, "notes": ["The spectrum is that of independent particles, without local fields or spin–orbit coupling. The free electrons' damping isn't calculated, but taken as 0.1 eV. The transitions between bands are smeared by 0.1 eV, and their lifetimes, which would smooth peaks and dips, are left out.", "A reflectance is a flat surface's at normal incidence, and the colour is that of its mirror reflection in daylight. They and ε are means over polarisations. The film is free-standing and has that mean ε, and the sunlight is AM1.5G. The sphere is far smaller than the wavelength, and a value for a range is a mean over photon energy. The dip is the lowest clear local minimum from 390 to 750 nm, and its place is only rough.", "These are the figures of the magnetic order that is given, and can change much with that order. The plasma energy and colour can be far off if the moments are false.", "The lowest plasmon is taken as the first energy at which ε₁ rises through zero with an ε₂ under 2, or under 5 if that zero is sharp. The strongest peak of energy loss can lie far higher. Over 8 eV ε₁ often grazes zero, so the plasmon can be many eV wide, and another zero could have counted. Its energy hasn't been tested against measurement.", "The remaining notes are on the crystal's structure and ground state.", "r²SCAN can give a metal moments that are too large, or that the real one lacks, and can choose the wrong order.", "r²SCAN's large moments on V made several metals' volumes over 5% too large in our tests."], "values": {"unscreened_plasma_energy_of_free_electrons_eV": 3.68, "least_unscreened_plasma_energy_over_polarisations_eV": 3.59, "polarisation_of_plasmon_and_onset": "none, as they are those of the mean ε", "lowest_plasmon_eV": 21.65, "interband_onset_eV": null, "reflectance_percent": {"450 nm": 54, "550 nm": 52, "633 nm": 54, "650 nm": 55}, "permittivity_at_633_nm": {"ε1": 6.8, "ε2": 26}, "dip_in_reflectance": {"wavelength_nm": 530, "reflectance_percent": 52}, "interband_ε2": {"0.5 eV": 38, "0.75 eV": 28, "1 eV": 27, "1.25 eV": 28, "1.5 eV": 26, "2 eV": 25, "3 eV": 22, "5 eV": 10}, "colour_CIELAB": {"L*": 78, "a*": 2, "b*": -2, "C*": 2}, "sunlight_absorbed_by_an_opaque_piece_percent": 45, "daylight_through_a_10_nm_film_percent": 18, "width_of_hyperbolic_range_eV": 0.0, "absorption_of_a_small_sphere_in_water_um2_per_um3": {"400 to 700 nm": 9.7, "700 to 1350 nm": 3.9}, "mean_interband_ε2_from_800_to_2500_nm": 28}, "structure": {"cell": {"a": 4.286, "c": 5.147}, "sites": [["V", "1a", 0, 0, 0], ["V", "1b", 0, 0, 0.5], ["Ru", "2d", "1/3", "2/3", 0.1902], ["Ge", "2d", "1/3", "2/3", 0.6943]], "relaxed_in": "r²SCAN", "starting_structure": "a calculated one from the Alexandria database"}, "ground_state": {"method": "r²SCAN", "program": "dft", "energy_above_hull_meV_per_atom": 72, "magnetic_order": "ferrimagnetic"}, "notes_on_the_results": {"notes": ["The free electrons' plasma energy is 3.68 eV (3.7 across c and 3.6 along c). The mean ε₁ first rises through zero at 0.73 eV, but with an ε₂ of 32 that is too damped to count as a plasmon. The lowest zero that is sharp, or has little loss, is the plasmon at 21.65 eV.", "The mean ε₂ of the transitions between bands is already over 1 at 0.3 eV, the lowest energy that is looked at, so no onset is given. A clear window, in which it stays under 1 just above the plasmon, is looked for only where the plasmon lies under 5 eV.", "At 633 nm, depending on the polarisation, it reflects 52% across c and 60% along c, a contrast of 8 points.", "The absorption of a small sphere of it in water has no strong, clear peak between 0.5 and 5 eV, but rises to 47 μm² per μm³ by 5 eV. The sphere's plasmon needs ε₁ near −3.5 and a small ε₂.", "From 4.98 eV to 5.27 eV, ε₁ is negative for one polarisation and positive for another, and that is the widest of several such stretches. But to count as hyperbolic it has to be larger in size than ε₂ in both, and no such range is 0.05 eV wide. Within that stretch it comes nearest at 5.12 eV, where ε is 0.25 + 10i across c and −1.6 + 11i along c.", "The remaining notes are on the crystal's structure and ground state.", "The crystal's relaxation began in space group C2/m with 6 atoms in the primitive cell, and ended within 0.03 Å of the higher symmetry of space group P-3m1."]}, "run_times": {"this_property": ["r²SCAN single point with independent-particle optics (6 atoms, 1,152 k-points, 288-point k-mesh for the optics, 91 bands, k·p interpolation between the k-points, spin-polarised): 30 s on 16 vCPUs (AMD EPYC)."]}}